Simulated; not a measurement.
{"formula": "NaBaSb", "space_group": "P-62m", "property": "refractive index and optical absorption", "method": {"name": "r²SCAN+rVV10 by independent particles, moved to HSE06's gap, without excitons, local fields, phonons or spin–orbit coupling", "program": "dft", "known_error": "In our tests on 54 crystals with direct gaps over 1.2 eV, it missed the refractive index measured below the gap by 3% on average, while Abbe numbers were about a quarter too high, and absorption near the edge was often only half the measured."}, "notes": ["If p, d or f levels of Sb form a band edge, spin–orbit coupling mixes them, which can shrink the spread between polarisations.", "The onsets share the error of HSE06's gap. In our tests on 150 semiconductors to which it gave 1 to 4 eV, HSE06 missed the measured gap by 0.3 eV on average, and was up to about 1 eV too narrow in ionic ones.", "The remaining notes are on the crystal's structure and ground state.", "Without spin–orbit coupling, a narrow gap in r²SCAN+rVV10 of a compound of Sb, Te, Hg or Tl can be too wide as well as too narrow."], "caution": "Some of these results are doubtful; see the notes after them.", "values": {"refractive_index_at_long_wavelengths": 2.88, "electronic_permittivity": 8.3, "refractive_index_at_589_nm": 3.66, "refractive_index_at_589_nm_by_polarisation": {"across c": 3.8, "along c": 3.37}, "birefringence_at_long_wavelengths": 0.022, "birefringence_at_589_nm": 0.436, "abbe_number": null, "onset_of_direct_absorption_at_1_per_μm_eV": 1.44, "onset_above_band_gap_eV": 0.09, "onset_of_direct_absorption_at_10_per_μm_eV": 2.15, "direct_absorption_at_589_nm_per_μm": 8.7, "efficiency_of_an_ideal_solar_cell_0.5_μm_thick_by_direct_absorption_percent": 29.8}, "structure": {"cell": {"a": 8.478, "c": 5.047}, "sites": [["Na", "3f", 0.2405, 0, 0], ["Ba", "3g", 0.5817, 0, 0.5], ["Sb", "1b", 0, 0, 0.5], ["Sb", "2c", "1/3", "2/3", 0]], "relaxed_in": "r²SCAN+rVV10", "starting_structure": "a calculated one from the Open Quantum Materials Database"}, "ground_state": {"method": "r²SCAN+rVV10", "program": "dft", "energy_above_hull_meV_per_atom": 0, "magnetic_order": "none"}, "notes_on_the_results": {"notes": ["Every transition is moved up by 0.23 eV, which makes the least direct gap 1.35 eV, as in HSE06. That is also its band gap.", "The transition across r²SCAN+rVV10's least direct gap, at Γ, is allowed: its Kane energy 2|p|²/m is 1.24 eV, as a mean over polarisations (0.00 across c and 3.7 along c).", "Some polarisation reaches 1 per μm at 1.36 eV, and at 1.73 eV all of them do, a spread of 0.37 eV. By axis, it is first reached at 1.73 eV across c and 1.36 eV along c.", "Up to 8 eV, the mean ε₂, smoothed by 0.1 eV, has a peak of 16 at 3.1 eV.", "Light of 589 nm lies above the direct gap, so the index there is the real part of a complex one, which we haven't tested and which can change fast with the wavelength. The mean index rises by 0.3240 from 656 to 486 nm, for an Abbe number of 8.2, which doesn't count, since the crystal absorbs at or near those wavelengths.", "Sunlight (AM1.5G) offers 34.8 mA/cm² above the band gap of 1.35 eV, of which a film 500 nm thick on a mirror, with no reflection at its front, absorbs 30.9. With only the radiative loss of a perfect absorber with that gap, a film's efficiency would be 29.8%.", "Spin–orbit coupling, which is left out, narrows the least direct gap by 0.13 eV, and may move the onsets by as much.", "The remaining notes are on the crystal's structure and ground state.", "Only estimates put some other structures of this formula higher, so one may still be lower. They rest partly on a stored DFT result in the DFT code's r²SCAN, shifted by a fit to the scale of the DFT code's r²SCAN+rVV10, and partly on a structure that a learned potential relaxed, and DFT didn't."]}, "run_times": {"this_property": ["HSE06 single point with band energies (9 atoms, 96 k-points, bands at 1 k-point): 43 s on 16 vCPUs (Intel Xeon).", "r²SCAN+rVV10 single point with independent-particle optics (9 atoms, 96 k-points, 120 bands, k·p interpolation between the k-points): 76 s on 4 vCPUs (Intel Xeon).", "r²SCAN+rVV10 single point with independent-particle optics (9 atoms, 96 k-points, 1 k-point for the optics, 31 empty bands): 43 s on 4 vCPUs (Intel Xeon).", "Together these used 19 vCPU-minutes."]}}